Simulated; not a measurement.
{"formula": "MgV2O2F6", "space_group": "P1", "property": "band gap and magnetic moments under pressure", "method": {"name": "r²SCAN+U (U = 1 eV on V), from cells of slightly less and more volume with the shape and atoms relaxed, at 0 K", "program": "dft", "known_error": "In our tests of r²SCAN on nine mostly stiff crystals without moments, the gap's dE/d ln V was on average 1.0 eV from the measured one and its dE/dP 7 meV per GPa, though a soft crystal's error per GPa can be many times that, and those tests say nothing of a magnet's slopes."}, "notes": ["The remaining notes are on the crystal's structure and ground state.", "In our tests on five chlorides and bromides, the gap in r²SCAN with a U was up to 1.5 eV too narrow. We have tested no fluoride, whose gap may be several eV too narrow.", "r²SCAN+U can choose the wrong magnetic order, or give one to a crystal that really has none.", "A U can give moments to a compound with one d electron that really has none, as it does the metal SrVO₃, and VO₂, whose ions really pair."], "caution": "The crystal's structure or ground state is in some doubt; see the notes after the results.", "values": {"gap_slope_with_pressure_meV_per_GPa": -52.8, "gap_slope_with_log_volume_eV": 1.91, "least_direct_gap_slope_with_log_volume_eV": 1.9, "log_moment_slope_with_log_volume": 0.09, "hydrostatic_bulk_modulus_GPa": 36.3}, "structure": {"cell": {"a": 5.279, "b": 5.279, "c": 5.955, "alpha": 90.31, "beta": 64.75, "gamma": 88.13}, "sites": [["Mg", "1a", 0, 0, 0], ["V", "1a", 0.4322, 0.2797, 0.5536], ["V", "1a", 0.9186, 0.7265, 0.5587], ["O", "1a", 0.2083, 0.4686, 0.5047], ["O", "1a", 0.6855, 0.539, 0.5432], ["F", "1a", 0.1111, 0.8315, 0.2264], ["F", "1a", 0.218, 0.9677, 0.6163], ["F", "1a", 0.2441, 0.2865, 0.9076], ["F", "1a", 0.6629, 0.1695, 0.2228], ["F", "1a", 0.7104, 0.0454, 0.6263], ["F", "1a", 0.826, 0.7271, 0.9045]], "relaxed_in": "r²SCAN+U (U = 1 eV on V)", "starting_structure": "a calculated one from the Materials Project"}, "ground_state": {"method": "r²SCAN+U", "program": "dft", "energy_above_hull_meV_per_atom": 63, "band_gap_eV": 1.2, "magnetic_order": "ferromagnetic", "kind_of_order_is_decided_in_this_method": false}, "notes_on_the_results": {"notes": ["With 2% less and more volume (steps of 0.02 in ln V), and the shape and atoms relaxed, in the same magnetic order, the pressure changes by +0.74 and −0.71 GPa, which is a bulk modulus of 36.3 GPa. Each 1% of volume changes a by 0.36%, b by 0.33% and c by 0.41%, and the angles too.", "The r²SCAN+U gap changes by −36 meV when squeezed and by +40 meV when stretched, so dE/d ln V is 1.91 eV and dE/dP is −52.8 meV per GPa.", "The least direct gap changes by −35 meV when squeezed and by +41 meV when stretched, so its dE/d ln V is 1.90 eV and its dE/dP is −52.4 meV per GPa.", "The integral of the spin density's size, which is 0.25 μB per atom, changes by −0.19% when squeezed and by +0.19% when stretched, so d ln m/d ln V is 0.09. The net moment doesn't change.", "The remaining notes are on the crystal's structure and ground state.", "The magnetic order is undecided, since the lowest states are too close to rank with confidence."]}, "run_times": {"this_property": ["r²SCAN+U relaxation in a fixed cell, 9 runs (11 atoms, 280 k-points, spin-polarised): from 20 s (1 step) to 81 s (6 steps) on 16 vCPUs (AMD EPYC), summing to 10 min.", "r²SCAN+U single point with band energies, 3 runs (11 atoms, 280 k-points, bands at 111 k-points, spin-polarised): 29 to 32 s each on 16 vCPUs (AMD EPYC), summing to 91 s.", "Together these used 3.1 vCPU-hours."]}}